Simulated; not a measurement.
{"formula": "InNb(PO4)2(SO4)", "space_group": "Cc", "property": "electric field gradients and quadrupole couplings", "method": {"name": "r²SCAN", "program": "dft", "known_error": "In our tests on 74 crystals, 83 quadrupole couplings of various elements lay typically 10% from the measured ones, and within 25% four times in five, though small ones can be far off."}, "notes": ["The gradients are for atoms at rest. Vzz is the tensor's principal value of largest size. A coupling is the size of eQVzz/h, for the isotope's tabulated quadrupole moment Q (Stone, IAEA, INDC(NDS)-0833, 2021). A site's number counts its element's sites in the structure's order.", "Spin–orbit coupling is left out, which can move the gradients at and beside In. In our tests it moved some heavy elements' by next to nothing, and Bi's in Bi₂Se₃ by over half.", "The remaining notes are on the crystal's structure and ground state.", "In a wide-gap oxide of Ti, V, Nb, Ta, Mo or W, the gap in r²SCAN is typically 0 to 15% below the measured edge of absorption, by our tests."], "caution": "The crystal's structure or ground state is in some doubt; see the notes after the results.", "structure": {"cell": {"a": 14.676, "b": 8.518, "c": 9.393, "beta": 121.67}, "sites": [["In", "4a", 0.0067, 0.2468, 0.0164], ["Nb", "4a", 0.2063, 0.2594, 0.6153], ["P", "4a", 0.1075, 0.4661, 0.8146], ["P", "4a", 0.4629, 0.3919, 0.8121], ["S", "4a", 0.2503, 0.0977, 0.3179], ["O", "4a", 0.0243, 0.4349, 0.1754], ["O", "4a", 0.064, 0.3407, 0.8734], ["O", "4a", 0.0564, 0.1983, 0.4653], ["O", "4a", 0.1788, 0.2072, 0.1877], ["O", "4a", 0.1889, 0.4281, 0.4663], ["O", "4a", 0.1781, 0.3858, 0.754], ["O", "4a", 0.2403, 0.1092, 0.4673], ["O", "4a", 0.2203, 0.0671, 0.7561], ["O", "4a", 0.3595, 0.1236, 0.3604], ["O", "4a", 0.3591, 0.2917, 0.7541], ["O", "4a", 0.4462, 0.4487, 0.3613], ["O", "4a", 0.4841, 0.3996, 0.6724]], "relaxed_in": "r²SCAN", "starting_structure": "a calculated one from the Materials Project"}, "values": {"sites": {"In": {"Vzz_1e21_V_per_m2": 11.3, "asymmetry": 0.16, "Vzz_axis": "at 78° to its shortest bond (to O)", "isotope": "115In", "quadrupole_coupling_size_MHz": 210, "highest_NQR_line_MHz": 35.0}, "Nb": {"Vzz_1e21_V_per_m2": -8.0, "asymmetry": 0.49, "isotope": "93Nb", "quadrupole_coupling_size_MHz": 61.9, "highest_NQR_line_MHz": 10.1}, "P1": {"Vzz_1e21_V_per_m2": -5.06, "asymmetry": 0.43}, "P2": {"Vzz_1e21_V_per_m2": -4.34, "asymmetry": 0.49}, "S": {"Vzz_1e21_V_per_m2": -2.79, "asymmetry": 0.48, "isotope": "33S", "quadrupole_coupling_size_MHz": 4.68, "highest_NQR_line_MHz": 2.43}, "O1": {"Vzz_1e21_V_per_m2": 9.77, "asymmetry": 0.17, "isotope": "17O", "quadrupole_coupling_size_MHz": 6.05, "highest_NQR_line_MHz": 1.8}, "O2": {"Vzz_1e21_V_per_m2": 11.0, "asymmetry": 0.22, "isotope": "17O", "quadrupole_coupling_size_MHz": 6.78, "highest_NQR_line_MHz": 2.02}, "O3": {"Vzz_1e21_V_per_m2": 9.29, "asymmetry": 0.15, "isotope": "17O", "quadrupole_coupling_size_MHz": 5.75, "highest_NQR_line_MHz": 1.72}, "O4": {"Vzz_1e21_V_per_m2": 13.9, "asymmetry": 0.12, "isotope": "17O", "quadrupole_coupling_size_MHz": 8.59, "highest_NQR_line_MHz": 2.57}, "O5": {"Vzz_1e21_V_per_m2": 9.41, "asymmetry": 0.06, "isotope": "17O", "quadrupole_coupling_size_MHz": 5.82, "highest_NQR_line_MHz": 1.75}, "O6": {"Vzz_1e21_V_per_m2": 9.38, "asymmetry": 0.03, "isotope": "17O", "quadrupole_coupling_size_MHz": 5.81, "highest_NQR_line_MHz": 1.74}, "O7": {"Vzz_1e21_V_per_m2": 14.9, "asymmetry": 0.13, "isotope": "17O", "quadrupole_coupling_size_MHz": 9.2, "highest_NQR_line_MHz": 2.75}, "O8": {"Vzz_1e21_V_per_m2": 14.7, "asymmetry": 0.13, "isotope": "17O", "quadrupole_coupling_size_MHz": 9.07, "highest_NQR_line_MHz": 2.71}, "O9": {"Vzz_1e21_V_per_m2": 14.3, "asymmetry": 0.24, "isotope": "17O", "quadrupole_coupling_size_MHz": 8.88, "highest_NQR_line_MHz": 2.63}, "O10": {"Vzz_1e21_V_per_m2": 9.42, "asymmetry": 0.13, "isotope": "17O", "quadrupole_coupling_size_MHz": 5.83, "highest_NQR_line_MHz": 1.74}, "O11": {"Vzz_1e21_V_per_m2": 10.8, "asymmetry": 0.34, "isotope": "17O", "quadrupole_coupling_size_MHz": 6.7, "highest_NQR_line_MHz": 1.97}, "O12": {"Vzz_1e21_V_per_m2": 9.75, "asymmetry": 0.18, "isotope": "17O", "quadrupole_coupling_size_MHz": 6.03, "highest_NQR_line_MHz": 1.8}}}, "ground_state": {"method": "r²SCAN", "program": "dft", "energy_above_hull_meV_per_atom": 35, "magnetic_order": "none"}, "notes_on_the_results": {"notes": ["By Löwdin's projections, In's p orbital along the axis of Vzz holds 0.35 electrons, and the two across it 0.37 each on average. These counts move charge from anions to cations, so they compare only between sites with like neighbours, and to about 0.03 electron. In our tests an imbalance of under 0.2 electron followed the gradient poorly.", "The remaining notes are on the crystal's structure and ground state.", "The crystal's relaxation moved far from the starting structure."]}, "run_times": {"this_property": ["r²SCAN single point with electric field gradients (34 atoms, 84 k-points): 21 s on 16 vCPUs (AMD EPYC).", "r²SCAN single point (34 atoms, 84 k-points): 37 s on 16 vCPUs (AMD EPYC).", "Together these used 15 vCPU-minutes."]}}